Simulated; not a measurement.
{"formula": "Ta6Nb2Au", "space_group": "C2/m", "property": "orbital make-up of the electronic states", "method": {"name": "r²SCAN, with Löwdin's projections of the states", "program": "our DFT code", "known_error": "In our tests on 61 crystals, our DFT code and VASP agreed within 0.05 eV on a centre and 1 point on a share nine times in ten, but another choice of orbitals often changes a share by 10 to 60% of itself, and typically moves a centre by 0.1 eV, or by 0.3 for an early metal's d and 0.7 for a metal's p."}, "notes": ["Our DFT code projects the states on free atoms' orbitals, made orthogonal by Löwdin's method, and our own script averages over energy, so counts and shares are approximate.", "A shell's centre is the mean energy of the middle 80% of its filled states, over all its element's atoms, and its marks are the means around their 10% and 90% points. Its count includes its share of the bonds, so a formally empty shell has one too.", "Energies are from the Fermi level, and states are counted down to −12 eV, or −17 for Ta 5d and Nb 4d. A shell may have gaps between its marks, so its centre is a mean and needn't be a level. Weight in a distant band can pull a mark far out, and the centre too.", "Densities of states are of both spins, and are converged to about 5%, except beside narrow peaks and in dips. Those at the Fermi level are averaged over about 0.1 eV, so beside a steep edge they take in its tail.", "The rest of the states lies in shells that aren't named, such as most elements' outer s, or in no orbital, as between the atoms. Most metals' empty p shells aren't projected on, so their neighbours' counts and shares take in part of that weight.", "These states are calculated without spin–orbit coupling, which would split Au 5d and Ta 5d."], "structure": {"cell": {"a": 13.487, "b": 4.673, "c": 5.465, "beta": 110.93}, "sites": [["Ta", "4i", 0.2256, 0, 0.1108], ["Ta", "4i", 0.335, 0, 0.6657], ["Ta", "4i", 0.4433, 0, 0.2313], ["Nb", "4i", 0.1135, 0, 0.5593], ["Au", "2a", 0, 0, 0]], "relaxed_in": "r²SCAN", "starting_structure": "a calculated one from the Alexandria database"}, "values": {"filled_shells": {"Ta 5d": {"electrons_per_atom": 4.0, "centre_eV": -1.87, "lower_mark_eV": -4.2, "upper_mark_eV": -0.4}, "Nb 4d": {"electrons_per_atom": 4.3, "centre_eV": -1.89, "lower_mark_eV": -4.3, "upper_mark_eV": -0.5}, "Au 5d": {"electrons_per_atom": 9.4, "centre_eV": -5.77, "lower_mark_eV": -6.1, "upper_mark_eV": -4.1}}, "states_at_the_fermi_level_per_eV_per_atom": 0.79, "mean_states_per_eV_per_atom_in_ranges_from_the_fermi_level": {"−1.5 to 0 eV": 1.21, "−0.3 to 0 eV": 0.99, "0 to 0.3 eV": 0.81, "0 to 1.5 eV": 0.71}, "shares_at_the_fermi_level_percent": {"Ta 5d": 62, "Nb 4d": 19, "Au 5d": 3, "the rest": 16}, "states_at_the_fermi_level_per_eV_per_atom_of_its_element": {"Ta 5d": 0.73, "Nb 4d": 0.68, "Au 5d": 0.19}}, "ground_state": {"method": "r²SCAN", "program": "our DFT code", "energy_above_hull_meV_per_atom": 46, "magnetic_order": "none"}, "notes_on_the_results": {"notes": ["Within 1.5 eV of the Fermi level the density of states, per eV and atom and averaged over about 0.1 eV, is highest (1.58) at the lower end of that range. Within 1.5 eV of the Fermi level it is lowest (0.56) at +1.35 eV."]}, "run_times": {"this_property": ["Our DFT code, r²SCAN single point with density of states (9 atoms, 448 k-points, 2,925-point k-mesh for the density of states): 48 s on 16 vCPUs (AMD EPYC)."]}}